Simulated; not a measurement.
{"formula": "ZrTiTe4", "space_group": "P2/m", "property": "electron–phonon coupling and superconductivity", "method": {"name": "Harmonic phonons and their coupling to the electrons by linear response in PBEsol, with spin–orbit coupling, and then the isotropic Eliashberg equations, with an assumed μ* of 0.13, the conventional value (arXiv:cond-mat/9604124), which we take at the phonons' root mean square energy", "program": "dft", "known_error": "In our tests on 11 heavy superconductors it gave 0.4 to 3.4 times the measured transition temperatures, and typically 0.8 times."}, "notes": ["The mesh of phonons stands for a supercell 11 Å wide. The electrons' smearing of 0.4 eV, with which the phonons were calculated, can hide a weak charge-density wave. For the sums over the Fermi surface, the phonons and their coupling were interpolated onto a much denser mesh.", "A transition temperature of zero means that none was found down to 0.1 K.", "Our own script gets the gap at 0 K, which is Δ and not 2Δ, from the isotropic transition by Mitrović's fit, the coherence length from that gap, and the penetration depth from λ and the plasma energy, as means over directions for a crystal without defects.", "It's in PBEsol since we don't run r²SCAN's linear response with spin–orbit coupling."], "caution": "Some of these results are doubtful; see the notes after them.", "structure": {"cell": {"a": 6.744, "b": 3.889, "c": 6.658, "beta": 90.03}, "sites": [["Zr", "1a", 0, 0, 0], ["Ti", "1e", 0.5, 0.5, 0], ["Te", "2m", 0.344, 0, 0.2556], ["Te", "2n", 0.1768, 0.5, 0.735]], "relaxed_in": "r²SCAN+rVV10", "starting_structure": "a calculated one from the Materials Project"}, "values": {"electron_phonon_coupling_lambda": 0.37, "lambda_by_the_element_that_moves": {"Zr": 0.06, "Ti": 0.07, "Te": 0.24}, "three_lowest_branches_share_of_lambda_percent": 18, "most_strongly_coupled_share_of_the_zone_that_gives_half_of_lambda_percent": 27, "superconducting_temperature_K": 0.11, "superconducting_temperature_at_other_mu_star_K": {"0.10": 0.33, "0.16": 0}, "superconducting_temperature_anisotropic_K": 0.16, "superconducting_temperature_by_mcmillans_formula_K": 0.13, "superconducting_temperature_by_allen_and_dynes_formula_K": 0.14, "superconducting_gap_meV": 0.017, "london_penetration_depth_nm": 78, "coherence_length_nm": 4000, "sommerfeld_coefficient_with_phonon_enhancement_mJ_per_K2_per_mol_of_formula_units": 8.8, "states_of_both_spins_at_fermi_level_per_eV_per_atom": 0.46, "plasma_energy_eV": 3.0, "root_mean_square_fermi_speed_1e6_m_per_s": 0.45, "coupling_weighted_logarithmic_mean_phonon_energy_meV": 13, "coupling_weighted_root_mean_square_phonon_energy_meV": 16, "lambda_times_mean_square_phonon_energy_meV2": 97, "phonon_energy_below_which_half_of_lambda_lies_meV": 15, "highest_phonon_energy_meV": 33}, "ground_state": {"method": "r²SCAN+rVV10", "program": "dft", "energy_above_hull_meV_per_atom": 15, "magnetic_order": "none"}, "notes_on_the_results": {"notes": ["The values aren't for the structure given, but for the one to which it relaxes again in PBEsol without dispersion forces or spin–orbit coupling, where its volume is 7.3% smaller.", "The anisotropic transition temperature is from equations that let the gap vary over the Fermi surface, and follow the density of states away from the Fermi level. At a quarter of that temperature, the middle 90% of the states at the Fermi level have gaps of 0.016 to 0.031 meV, a spread of 69% of their mean. With a transition under 1 K, that spread is unsure, and isn't among the values.", "With an eighth of the points on the mesh for the Fermi surface, λ comes out 1% lower, and the transition 0.1 K lower. The full mesh's density of states is within 3% of the converged one. The phonons' own mesh wasn't refined. At q = (0, 0.5, 0), q = (0, 0.5, 0.5), q = (0.5, 0, 0), q = (0.5, 0, 0.5), q = (0.5, 0.5, 0) and q = (0.5, 0.5, 0.5) in the reciprocal axes of the cell that is given, where a distortion would double the primitive cell, the phonons are merely interpolated, so an instability there could be missed."]}, "run_times": {"this_property": ["PBEsol single point (6 atoms, 48 k-points): 6 s on 4 vCPUs (Intel Xeon).", "PBEsol relaxation (6 atoms, 216 k-points, 7 steps): 24 s on 4 vCPUs (Intel Xeon).", "PBEsol relaxation (6 atoms, 560 k-points, 5 steps): 12 s on 16 vCPUs (AMD EPYC).", "PBEsol+SOC DFPT electron–phonon coupling with its ground state, Boltzmann resistivity and Eliashberg equations (6 atoms, 324 k-points, 12-point q-mesh, 6,144-point fine k- and q-mesh): 77 min on 60 vCPUs (Intel Xeon).", "Together these used 77 vCPU-hours."]}}